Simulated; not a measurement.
{"formula": "Sr6As2PS", "space_group": "P2_1/c", "property": "magnetic ground state among collinear orders", "method": {"name": "r²SCAN+rVV10", "program": "dft", "known_error": "On metals with no moment on V to Ni or in an f shell in our tests, it told rightly whether a magnet has a net moment or is an antiferromagnet in 4 of 7, gave moments to 7 of 18 that have no magnetic order, and made weak magnets' moments several times too large. Its competing phases and elements may have used any of our builds. Put on one zero, their energies agreed within 0.13 meV per atom in nine of ten, but about one magnetic run in fifty ended in another state."}, "notes": ["The moments are spins alone, and a site's is that within a sphere whose radius is about 0.4 of its atom's shortest bond.", "A label such as Sr1 counts that element's sites, in the structure's order.", "The polarisation is averaged over about 0.1 eV."], "caution": "Some of these results are doubtful; see the notes after them.", "values": {"magnetic_order": "ferromagnetic", "kind_of_order_is_decided_in_this_method": false, "net_moment_μB_per_formula_unit": 0.99, "magnetisation_T": 0.035, "site_moments_μB": {"Sr1": 0.04}, "spin_polarisation_at_fermi_level_percent": 91, "list_of_orders": [{"order": "parallel spins", "energy_meV_per_magnetic_atom": 0}, {"order": "no moments", "energy_meV_per_magnetic_atom": 18.8}]}, "structure": {"cell": {"a": 7.378, "b": 8.211, "c": 13.035, "beta": 123.99}, "sites": [["Sr", "4e", 0.1005, 0.0622, 0.2495], ["Sr", "4e", 0.2528, 0.6902, 0.0735], ["Sr", "4e", 0.3942, 0.1857, 0.0739], ["As", "4e", 0.2918, 0.0953, 0.749], ["P", "2a", 0, 0, 0], ["S", "2d", 0.5, 0, 0.5]], "relaxed_in": "r²SCAN+rVV10", "starting_structure": "a calculated one from the Alexandria database"}, "ground_state": {"method": "r²SCAN+rVV10", "program": "dft", "energy_above_hull_meV_per_atom": 97}, "notes_on_the_results": {"notes": ["By their coarse meshes of k-points, the list's energies can be several meV off.", "The magnetic order is undecided, since a rougher run with opposed spins, which are slight within the atomic spheres, ended near or below parallel spins and wasn't followed up. The values are for the lowest of the other states. DFT often gives a metal weak moments that the real one lacks, so this one's may not be real.", "No state is clearly lower than this one, of those found from nine collinear starts. The list's distances and energies, per Sr, are from rougher runs with fewer k-points, on the structure relaxed from parallel spins. With the full k-points, and relaxed only where that promised a gain, the best other state lies 18.9 meV per Sr higher. Most of the moment lies outside the spheres of the atoms that count as magnetic, so these energies aren't couplings between those atoms' spins. One rougher run, whose opposed spins are slight within the atomic spheres, ended 2.6 meV per Sr above parallel spins, and isn't counted among the other states. So parallel spins may lead by less or not at all.", "It isn't a half-metal: the minority spin has a gap of 1.20 eV, but the Fermi level lies 0.26 eV above it."]}}